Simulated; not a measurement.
{"formula": "MoOF", "space_group": "C2/m", "property": "refractive index and optical absorption", "method": {"name": "r²SCAN+U+rVV10 by independent particles, moved to HSE06's gap, without excitons, local fields, phonons or spin–orbit coupling", "program": "our DFT code", "known_error": "We have no test on magnets, and in our tests on 54 other crystals with direct gaps over 1.2 eV, it missed the refractive index measured below the gap by 3% on average."}, "notes": ["In a magnet one shift for all transitions is crude, and those within an ion's own shell, which colour many such crystals, are missing. Local fields would lower the index and the absorption most for light polarised perpendicular to its layers. In our tests on four layered semiconductors, that index less the one within the layers was 0.2 to 0.6 too high, so a large birefringence may be half the real one, and a small one many times too small or of the wrong sign.", "The onsets share the error of HSE06's gap. In our one test on a magnet of a 4d or 5d metal HSE06's gap was about 2 eV wider than the measured one, and in 44 magnetic insulators of 3d metals it missed by 0.7 eV on average.", "The remaining notes are on the crystal's structure and ground state.", "In r²SCAN+U, our DFT code puts Mo₂O₃, of which our lists have no measured sample, 0.2 eV per Mo below a mixture of Mo and MoO₂, with the metal at its fitted energy. VASP, whose U acts on other orbitals, puts it 0.1 eV above. So the energy of a reaction in which trivalent Mo changes its valence is unsure by a few tenths of an eV per Mo, which can bear on the energy above the hull.", "r²SCAN+U+rVV10 can choose the wrong magnetic order, or give one to a crystal that really has none."], "caution": "The crystal's structure or ground state is in some doubt; see the notes after the results.", "values": {"refractive_index_at_long_wavelengths": 2.1, "electronic_permittivity": 4.39, "refractive_index_at_589_nm": 2.18, "refractive_index_at_589_nm_by_polarisation": {"nearly perpendicular to the bc plane": 2.03, "at 10° from c": 2.23, "along b": 2.28}, "birefringence_at_long_wavelengths": 0.22, "birefringence_at_589_nm": 0.242, "abbe_number": 15, "onset_of_direct_absorption_at_1_per_μm_eV": 2.95, "onset_above_band_gap_eV": 0.19, "onset_of_direct_absorption_at_10_per_μm_eV": 3.34, "direct_absorption_at_589_nm_per_μm": 0, "efficiency_of_an_ideal_solar_cell_0.5_μm_thick_by_direct_absorption_percent": 4.9}, "structure": {"cell": {"a": 9.784, "b": 3.331, "c": 5.854, "beta": 127.28}, "sites": [["Mo", "4i", 0.24, 0, 0.2589], ["O", "4i", 0.365, 0, 0.6938], ["F", "4i", 0.1368, 0, 0.7994]], "relaxed_in": "r²SCAN+U+rVV10 (U = 2.7 eV on Mo)", "starting_structure": "a calculated one from the Alexandria database"}, "ground_state": {"method": "r²SCAN+U+rVV10", "program": "our DFT code", "energy_above_hull_meV_per_atom": 194, "magnetic_order": "antiferromagnetic"}, "notes_on_the_results": {"notes": ["Every transition is moved down by 0.35 eV, which makes the least direct gap 2.82 eV, as in HSE06. The band gap in HSE06 is 2.75 eV, and without phonons nothing is absorbed between the two.", "The transition across r²SCAN+U+rVV10's least direct gap is forbidden or nearly so: its Kane energy 2|p|²/m is under 0.01 eV. No transition at that point up to 3.0 eV higher has a mean Kane energy of 1 eV.", "Some polarisation reaches 1 per μm at 2.90 eV, and at 3.05 eV all of them do, a spread of 0.14 eV. The first polarisation lies along b and the last at 3° from c, 90° apart.", "Up to 10 eV, the mean ε₂, smoothed by 0.1 eV, has 5 peaks, of which the lowest in energy and the most prominent are 1.6 at 3.5 eV, 4.9 at 7.2 eV, 5.8 at 8.3 eV and 5.7 at 9.3 eV.", "Sunlight (AM1.5G) offers 3.5 mA/cm² above the band gap of 2.75 eV, of which a film 500 nm thick on a mirror, with no reflection at its front, absorbs 2.2 by direct transitions. With only the radiative loss of a perfect absorber with that gap, a film's efficiency would be 4.9%.", "The remaining notes are on the crystal's structure and ground state.", "Another structure of this formula, one built by analogy with a form of CrOF, in space group P2_1/c, lies 122 meV per atom below the crystal.", "A U works against bonds between atoms of Mo or W, and favours moments in their place. In this crystal, atoms of Mo or W have moments, and their polyhedra share edges or faces. Not all such neighbours really bond. But if these do, their moments, their couplings and the gap may be false, and a form with shorter bonds may be more stable. An oxide may also seem much more stable than it is: of 36 with such moments, the U lowered the energy above the hull in 28, and by over 100 meV per atom in 11.", "The gap in r²SCAN+U+rVV10 may be too narrow, but a U on Mo or W can also open a gap in a crystal that is really a metal."]}, "run_times": {"this_property": ["Our DFT code, HSE06 single point with band energies, 2 runs (12 atoms, 72 k-points, spin-polarised): 24 s (bands at 1 k-point) and 28 s (bands at 7 k-points) on 16 vCPUs (AMD EPYC).", "Our DFT code, PBEsol+U single point (12 atoms, 30 k-points, spin-polarised): 6 s on 4 vCPUs (AMD EPYC).", "Our DFT code, HSE06 single point (12 atoms, 72 k-points, spin-polarised): 20 s on 16 vCPUs (AMD EPYC).", "Our DFT code, r²SCAN+U+rVV10 single point with independent-particle optics (12 atoms, 270 k-points, 135-point k-mesh for the optics, 109 bands, k·p interpolation between the k-points, spin-polarised): 36 s on 16 vCPUs (AMD EPYC).", "Our DFT code, r²SCAN+U+rVV10 single point with independent-particle optics (12 atoms, 270 k-points, 1 k-point for the optics, 39 empty bands, spin-polarised): 20 s on 16 vCPUs (AMD EPYC).", "Together these used 35 vCPU-minutes."]}}